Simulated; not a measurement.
{"title": "an adsorbed WBr₃ taking Br from the terrace, and leaving as WBr₄, on W(110) with 4 Br on the cell's terrace", "sort": "a metal adatom's uptake of a ligand, and its desorption", "process": "chemical etching, by neutral molecules or atoms in a vacuum, with no ions, light or solvent", "equation": "*WBr₃ + *Br → WBr₄(g)", "notation": "A star marks an atom or group that is bound to the metal, and (g) one molecule in the gas. The adatom is written with every ligand that touches it, whether or not that also touches the terrace.", "surface": "W(110), with one W adatom as *WBr₃, and 4 further Br on the terrace in each cell (3.5 per nm²). A learned potential relaxed 240 arrangements, and DFT 3 of the lowest that have just those ligands on the adatom, a further Br near it and a whole terrace. The lowest that kept those ligands and the terrace in DFT began the search for paths. But the energies count from a form that r²SCAN+rVV10 puts about 0.06 eV lower. It came from a later check, which compared the minima that DFT had already met with any new ones that a learned potential proposed and DFT relaxed, with the further Br at any distance. Another may be lower still.", "series": [{"series": "A metal's adatom takes a ligand from the terrace and desorbs (the element that it takes: Br; the atoms of that element that it already has: 3; its other ligands, which are O atoms: 0; the atoms of that element on the cell's terrace: 4)", "what_changes": "the metal and its face", "here": "W on W(110)"}, {"series": "A metal's adatom takes a ligand from the terrace and desorbs (the metal and its face: W on W(110); the atoms of that element that it already has: 3; its other ligands, which are O atoms: 0; the atoms of that element on the cell's terrace: 4)", "what_changes": "the element that it takes", "here": "Br"}, {"series": "A metal's adatom takes a ligand from the terrace and desorbs (the metal and its face: W on W(110); the element that it takes: Br; its other ligands, which are O atoms: 0; the atoms of that element on the cell's terrace: 4)", "what_changes": "the atoms of that element that it already has", "here": 3}, {"series": "A metal's adatom takes a ligand from the terrace and desorbs (the metal and its face: W on W(110); the element that it takes: Br; the atoms of that element that it already has: 3; its other ligands, which are O atoms: 0)", "what_changes": "the atoms of that element on the cell's terrace", "here": 4}], "method": {"slab": "The slab was cut from the bulk crystal, with 4 atomic layers. The lowest 2 are held at the bulk's places. For this record DFT relaxed all but the 32 held atoms of the slab's 72 (W₆₅Br₇), in a periodic cell of 10.95 by 10.95 Å at 109° (1.13 nm²) that is 22.5 Å high.", "dft": "Plane-wave PAW DFT, with a cutoff of 510 eV (around which the plane waves fade out), a 3×3 mesh of k-points centred on Γ, Gaussian smearing of 0.2 eV and a dipole correction. Each gas is one molecule in a box, at the same cutoff. Structures were converged on r²SCAN+rVV10's own forces, to 0.03 eV/Å unless a doubt says otherwise, by our optimiser, in which a learned potential only chooses the next point. Each energy is then a single point with a search for lower electronic states, magnetic ones included. The values in rev-vdW-DF2 and RPBE are such single points on r²SCAN+rVV10's structures, and not those methods' own minima or saddles. RPBE has no dispersion term, so can put a state that dispersion binds, as it does a large adsorbed molecule, far too high.", "search": "Paths were searched with the potential PET-MAD (PET-MAD-S 1.6, learned from r²SCAN without spin), with D3(BJ) added. From 4 choices of reacting atoms it relaxed 386 poses with the bonds half made, tried to climb from 22 of them to saddles, and drove the bonds from 40 other starts, and found 12 paths, repeats included. The choices were of these sorts: with Br pulled along the terrace; with Br pulled off the terrace. 3 of the lowest paths were then tried in DFT. The record gives the lowest, preferring those without side reactions. Each saddle has a negative curvature in DFT, and was followed down on both sides. A lower path, or another reaction altogether, may exist. Beside those counts, a second search from 55 new starts, with another learned potential, offered DFT one further path.", "zero_point_terms": "They are harmonic, from the vibrations of 10 atoms at and around the reacting bonds, with all the others held.", "warnings": "The optimiser's points go through the program's interface for dynamics, which can warn of a trajectory's energy whenever the search jumps to an unrelated structure. A real change of electronic state at a given structure shows against its single point, and is then listed as a doubt."}, "known_errors": ["This sort of step hasn't been checked against measurements. In a related check of 14 measured bonds of H, O, Cl and I atoms to metals, r²SCAN+rVV10 overbound by a mean 12% (28% in the four with a halogen), where RPBE erred by 5%.", "In 25 such steps whose site and path were searched again, from other seeds and harder, the barrier moved by a mean 0.09 eV (16%). It fell by 0.1 to 0.2 eV in four, and rose by 0.1 to 0.5 eV in six. ", "Energies are electronic ones, extrapolated to no smearing, with no zero-point, thermal or entropy terms and no spin–orbit coupling. They hold for this slab and coverage, and the slab's size wasn't varied for this case.", "The adatom stands for one that a step edge, an ion or earlier etching has supplied, and the cost of making it isn't included. Real metals often etch through a thicker reacted layer, or as dimers and trimers, which weren't calculated."], "doubts": ["The leaving molecule has an open shell, for which semilocal DFT without spin–orbit coupling is less sure. That bears only on the energies to the gas.", "Some of these results are doubtful; see the notes after them."], "reacting_bonds": {"mechanism_searched": "The adatom binds one more Br, which may also stay bound to the terrace. The path ends at the adsorbed WBr₄, if that has a minimum, and the desorption is then given only as an energy.", "bonds_to_form": ["W65–Br70"], "bonds_free_to_break_or_stay": ["W59–Br70", "W60–Br70"]}, "outcome": "One saddle was found on the path. After that the atoms had to be dragged into the product's bonding, and fell out of it when they were let go, so the path's end is no minimum. The path's end lies 5.92 eV above the saddle, so the whole step needs more than its barrier. The step's largest rise is from the surface before the step to the products apart.", "values": [{"quantity": "barrier, for a part of the step", "definition": "The energy of the saddle less that of the surface before the step. The path itself starts 0.07 eV above the latter, and no barrier between those two was calculated.", "eV": {"r²SCAN+rVV10": 0.19, "rev-vdW-DF2": 0.16, "RPBE": 0.14}, "agreement": "The slab's 2 methods with dispersion span 0.03 eV, or 16% of r²SCAN+rVV10's value.", "zero_point_term_to_add_eV": {"r²SCAN+rVV10": -0.01}}, {"quantity": "largest rise", "definition": "Each method's own largest rise from one state to a later one, between the reactants and the products, among the states that it calculated. In r²SCAN+rVV10 it's from the surface before the step to the products apart.", "eV": {"r²SCAN+rVV10": 6.34, "rev-vdW-DF2": 6.15, "RPBE": 3.98}, "agreement": "The slab's 2 methods with dispersion span 0.19 eV, or 3% of r²SCAN+rVV10's value.", "zero_point_term_to_add_eV": {"r²SCAN+rVV10": -0.03}}, {"quantity": "reaction energy", "definition": "The energy of the products apart less that of the surface before the step. It's negative where the step releases energy. The surface after is the lowest of 3 relaxed forms.", "eV": {"r²SCAN+rVV10": 6.34, "rev-vdW-DF2": 6.15, "RPBE": 3.98}, "agreement": "The slab's 2 methods with dispersion agree on the sign, and span 0.19 eV, or 3% of r²SCAN+rVV10's value. RPBE, without dispersion, has the same sign as r²SCAN+rVV10.", "zero_point_term_to_add_eV": {"r²SCAN+rVV10": -0.03}}, {"quantity": "reaction energy to the lowest adsorbed product found", "definition": "The energy of the lowest adsorbed product found, less that of the surface before the step. It came from a later check, which compared the minima that DFT had already met with any new ones that a learned potential proposed and DFT relaxed. No path to it is given. In it the adatom is on 2 terrace atoms, and has Br at 2.56 Å (on 1 terrace atom), Br at 2.56 Å (on 1 terrace atom), Br at 2.75 Å (on 2 terrace atoms) and Br at 2.77 Å (on 2 terrace atoms).", "eV": {"r²SCAN+rVV10": 0.39, "rev-vdW-DF2": 0.42, "RPBE": 0.68}, "agreement": "The slab's 2 methods with dispersion agree on the sign, and span 0.03 eV, or 8% of r²SCAN+rVV10's value. RPBE, without dispersion, has the same sign as r²SCAN+rVV10."}, {"quantity": "desorption energy from the lowest adsorbed product found", "definition": "The energy of the products apart less that of this adsorbed product. No barrier to it was searched for.", "eV": {"r²SCAN+rVV10": 5.95, "rev-vdW-DF2": 5.73, "RPBE": 3.3}, "agreement": "The slab's 2 methods with dispersion agree on the sign, and span 0.22 eV, or 4% of r²SCAN+rVV10's value. RPBE, without dispersion, has the same sign as r²SCAN+rVV10."}], "notes": ["Where two minima follow each other on the path, the saddle between them wasn't located. They can differ in conformation or in bonding.", "In the surface after the step the other adsorbed Br atoms are in the lowest arrangement that was relaxed for this record, so the energies to the gas include their rearranging.", "No rate is given, since the barrier or the vibrations that were calculated don't support one.", "rev-vdW-DF2's values are less sure, since the program warned of the surface before the step and the saddle (density in vacuum)."], "states": {"about": "All of these are r²SCAN+rVV10's, unless a key names another method. An atom's number is its place in the cell, and a bonded neighbour is any atom within about 1.3 times the sum of the covalent radii, which at a saddle can be a mere contact. Energies count from the surface before the step, with any arriving gas far away. An imaginary wavenumber is from DFT's curvature along a direction that the optimiser's model gave, so its size is a lower limit. Atoms' moments are Hirshfeld's. Where a molecule has no bound empty level, its LUMO is a state of its box. A d band's centre is taken from 10 eV below the Fermi level to 5 eV above. The dipole is the whole cell's, and is positive where its positive end is on top.", "in_order": [{"state": "the surface before the step", "is": "a minimum", "energy_eV": 0.0, "lengths_Å": {"W65–Br70": 4.97, "W59–Br70": 2.64, "W60–Br70": 2.78}, "bonded_neighbours_Å": {"W59": "Br70 2.64, 10 W at 2.67 to 3.16", "W60": "10 W at 2.70 to 3.21, Br71 2.74, Br70 2.78", "W65": "W49 2.51, W54 2.70, W53 2.93, W50 2.98, Br67 2.53, Br68 2.56, Br66 2.59", "Br70": "W59 2.64, W55 2.68, W60 2.78"}, "bader_charges_e": {"W59": 0.17, "W60": 0.18, "W65": 0.68, "Br70": -0.52}, "work_function_eV": 4.91, "d_band_centres_from_the_fermi_level_eV": {"W59": -0.41, "W60": -0.45, "W65": -0.21}, "dipole_e_Å": 0.11}, {"state": "the path's start", "is": "a minimum", "energy_eV": 0.07, "lengths_Å": {"W65–Br70": 5.01, "W59–Br70": 2.63, "W60–Br70": 2.78}, "other_bonds_since_the_reactants": "W57–Br71 formed, and W64–Br71 parted"}, {"state": "the saddle", "is": "a saddle", "energy_eV": 0.19, "lengths_Å": {"W65–Br70": 3.95, "W59–Br70": 2.66, "W60–Br70": 3.8}, "angles_deg": {"W59–Br70–W65": 108, "W60–Br70–W65": 139}, "imaginary_wavenumber_per_cm": 32, "bonded_neighbours_Å": {"W59": "Br70 2.66, 10 W at 2.70 to 3.17", "W60": "10 W at 2.68 to 3.16, Br71 2.73", "W65": "W49 2.48, W54 2.75, W53 2.95, W50 2.99, Br67 2.52, Br68 2.56, Br66 2.56", "Br70": "W55 2.64, W59 2.66, W54 3.12"}, "bader_charges_e": {"W59": 0.16, "W60": 0.11, "W65": 0.72, "Br70": -0.52}, "work_function_eV": 4.99, "dipole_e_Å": 0.05, "other_bonds_since_the_reactants": "W54–Br70 and W57–Br71 formed, and W64–Br71 parted"}, {"state": "intermediate 1", "is": "a minimum", "energy_eV": 0.19, "lengths_Å": {"W65–Br70": 3.74, "W59–Br70": 2.66, "W60–Br70": 3.96}, "other_bonds_since_the_reactants": "W54–Br70 and W57–Br71 formed, and W64–Br71 parted"}, {"state": "the path's end", "is": "no minimum, but the point to which the atoms were dragged", "energy_eV": 6.11, "lengths_Å": {"W65–Br70": 2.39, "W59–Br70": 4.73, "W60–Br70": 5.8}, "other_bonds_since_the_reactants": "W57–Br71 formed, and W49–W65, W50–W65, W50–Br68, W53–W65, W53–Br66, W54–W65, W55–Br70 and W64–Br71 parted"}, {"state": "the surface after the step", "is": "a minimum", "bonded_neighbours_Å": {"W59": "10 W at 2.66 to 3.20", "W60": "Br69 2.63, 10 W at 2.64 to 3.18"}, "bader_charges_e": {"W59": -0.05, "W60": 0.14}, "work_function_eV": 4.43, "dipole_e_Å": 0.41}, {"state": "the leaving gas", "is": "a molecule of WBr₄", "lengths_Å": {"W65–Br70": 2.38}, "bonded_neighbours_Å": {"W65": "Br66 2.38, Br67 2.38, Br68 2.38, Br70 2.38", "Br70": "W65 2.38"}, "bader_charges_e": {"W65": 1.67, "Br70": -0.42}, "moments_muB": {"molecule": 2.0, "W65": 1.49, "Br66": 0.13, "Br67": 0.13, "Br68": 0.13}, "homo_lumo_gap_eV": {"r²SCAN+rVV10": 1.78}}]}, "structures": {"about": "Positions in Å of the reacting groups and the atoms that hold them, with the vacuum along +z. The minima and saddles are r²SCAN+rVV10's. The slab is periodic in its plane, so two bonded atoms may be printed a cell apart.", "the path's start": "W49 3.62 5.13 12.67; W50 2.78 7.76 12.74; W53 6.38 5.22 12.74; W54 5.50 7.76 12.66; W55 4.58 10.33 12.63; W59 7.31 10.33 12.65; W60 6.36 12.91 12.74; W65 4.46 6.31 14.71; Br66 6.67 5.19 15.33; Br67 3.68 5.18 16.83; Br68 2.61 7.98 15.32; Br70 6.00 11.08 14.80", "the saddle": "W49 3.61 5.11 12.67; W50 2.78 7.75 12.74; W53 6.38 5.21 12.74; W54 5.50 7.74 12.68; W55 4.57 10.34 12.66; W59 7.28 10.36 12.67; W60 6.39 12.92 12.64; W65 4.44 6.23 14.71; Br66 6.68 5.15 15.32; Br67 3.68 5.11 16.84; Br68 2.62 7.92 15.33; Br70 5.91 9.90 14.90", "the surface after the step": "W49 3.69 5.15 12.63; W50 -4.54 -2.58 12.68; W53 -0.95 -5.14 12.64; W54 -1.83 -2.59 12.64; W55 -2.73 -0.02 12.63; W59 -0.02 -0.01 12.63; W60 -0.86 2.54 12.67"}, "notes_on_the_results": {"doubts": ["Another form of this site rearranged as DFT relaxed it, and ended 0.48 eV below the one from which the first paths were sought.", "At the saddle none of the step's own bonds is clearly forming or breaking: each is either well beyond a bond's length or little changed by the unstable mode, in which Br70 moves most. So it's either a very loose saddle or that of another motion on the way, such as a group's turning. Values that rest on it are this path's, and a better path may lie lower.", "The program warned of the electronic state or energy of the path's end (density in vacuum)."]}, "run_times": ["search for an adatom's site with the learned potential PET-MAD and D3(BJ), 2 runs (72 atoms): 400 to 616 s each on 16 vCPUs (AMD EPYC, Intel Xeon).", "r²SCAN+rVV10 relaxation, with the learned potential PET-MAD choosing the steps, 12 runs (67 to 72 atoms): 102 to 645 s each on 16 vCPUs (AMD EPYC, AMD EPYC 9755, Intel Xeon).", "r²SCAN+rVV10 single point, with a search for lower electronic states, 16 runs (67 to 72 atoms): 427 to 2,226 s each on 16 vCPUs (AMD EPYC, AMD EPYC 9755, Intel Xeon).", "r²SCAN+rVV10 relaxations of a molecule in the DFT code, from several shapes and spins (5 atoms): 546 s on 8 vCPUs (AMD EPYC).", "starts for a second search with the learned potential PET-MAD and D3(BJ), 2 runs (72 atoms): 181 to 254 s each on 8 vCPUs (AMD EPYC, Intel Xeon).", "searches for saddles and their ends with a learned potential, and not DFT, 2 runs (72 atoms): 96 to 107 s each on one shared H100.", "single points on a second search's paths with the learned potential PET-MAD and D3(BJ), 2 runs (72 atoms): 37 to 39 s each on 4 vCPUs (Intel Xeon).", "search for the step's paths with the learned potential PET-MAD and D3(BJ), 2 runs (72 atoms): 1,178 to 2,397 s each on 16 vCPUs (Intel Xeon).", "r²SCAN+rVV10 search for saddles and their ends in the DFT code, with the learned potential PET-MAD choosing the steps (72 atoms): 14,307 s on 16 vCPUs (AMD EPYC).", "r²SCAN+rVV10 search for saddles and their ends in the DFT code, with the learned potential PET-MAD choosing the steps (72 atoms): 26,416 s on 32 vCPUs (Intel Xeon).", "r²SCAN+rVV10 single point, with a search for lower electronic states, 4 runs (72 atoms): 184 to 436 s each on 32 vCPUs (AMD EPYC, AMD EPYC 9755).", "relaxations with the learned potential PET-MAD and D3(BJ) (67 atoms): 153 s on 8 vCPUs (AMD EPYC).", "r²SCAN+rVV10 relaxation of a molecule in the DFT code, with the learned potential PET-MAD choosing the steps, 2 runs (5 atoms): 36 to 82 s each on 16 vCPUs (AMD EPYC, Intel Xeon).", "r²SCAN+rVV10 single point of a molecule in the DFT code, with a search for lower electronic states, 2 runs (5 atoms): 25 to 40 s each on 16 vCPUs (AMD EPYC, Intel Xeon).", "rev-vdW-DF2 single point of a molecule in the DFT code, with a search for lower electronic states (5 atoms): 57 s on 16 vCPUs (Intel Xeon).", "RPBE single point of a molecule in the DFT code, with a search for lower electronic states (5 atoms): 14 s on 16 vCPUs (Intel Xeon).", "rev-vdW-DF2 single point, with a search for lower electronic states, 2 runs (72 atoms): 449 to 508 s each on 16 vCPUs (AMD EPYC 9755, Intel Xeon 6975P-C).", "RPBE single point, with a search for lower electronic states, 2 runs (72 atoms): 544 to 673 s each on 16 vCPUs (AMD EPYC 9755, Intel Xeon Platinum 8488C).", "rev-vdW-DF2 single points on 2 structures in the DFT code, with a search for lower electronic states (72 atoms): 715 s on 16 vCPUs (Intel Xeon).", "RPBE single points on 2 structures in the DFT code, with a search for lower electronic states (72 atoms): 1,108 s on 16 vCPUs (Intel Xeon).", "r²SCAN+rVV10 force constants by finite differences in the DFT code, 4 runs (5 to 72 atoms): 152 to 4,165 s each on 16 vCPUs (AMD EPYC 9755, Intel Xeon)."]}